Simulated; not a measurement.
{"formula": "Na6MnTe4", "space_group": "P6_3mc", "property": "relaxed structure and formation energy", "method": {"name": "r²SCAN+rVV10", "program": "dft", "known_error": "On compounds with a large volume per atom in our tests, it missed measured formation enthalpies by 0.06 eV per atom and volumes by 1.7% on average. Its competing phases and elements may have used any of our builds. Put on one zero, their energies agreed within 0.13 meV per atom in nine of ten, but about one magnetic run in fifty ended in another state."}, "notes": ["A learned potential took the relaxation's first steps, and DFT finished it. No distortion of lower symmetry was looked for, except any that an order of spins or orbitals brings, so the crystal may be unstable against one.", "The values with spin–orbit coupling rest on a further run, with no atom moved and the spins started along c. All the others leave it out.", "The hull is built from a list of measured and predicted phases of these elements, in the same method. Most of those were relaxed by a learned potential and then loosely by DFT, which in a few left the potential's cell as it was.", "In our tests the cohesive energies of 22 transition metals missed by 0.4 eV per atom on average, and a compound carries its elements' errors in proportion.", "A label such as Na1 counts that element's sites, in the structure's order.", "The formation energy is relative to bcc Na, antiferromagnetic δ-Mn (lower in r²SCAN+rVV10 than its usual form) and trigonal Te.", "Our list of phases has no other structure of this formula, so none was compared.", "Its gap is called direct or indirect in the zone of the magnetic cell, which is twice as large as the crystal's primitive cell and folds its bands.", "Without a U, the gap in r²SCAN+rVV10 of a compound with moments on an open d shell can be several times too narrow.", "With spin–orbit coupling a gap in r²SCAN+rVV10 is usually too narrow, so it needn't be nearer the real one than the gap without.", "r²SCAN+rVV10 can choose the wrong magnetic order, or give one to a crystal that really has none."], "caution": "Some of these results are doubtful; see the notes after them.", "structure": {"cell": {"a": 9.999, "c": 7.62}, "sites": [["Na", "6c", 0.1498, 0.8502, 0], ["Na", "6c", 0.4738, 0.5262, 0.3271], ["Mn", "2b", "1/3", "2/3", 0.7056], ["Te", "2b", "1/3", "2/3", 0.0644], ["Te", "6c", 0.1842, 0.8158, 0.5964]], "relaxed_in": "r²SCAN+rVV10", "before_relaxation": {"source": "a measured one from the Crystallography Open Database", "space_group": "P6_3mc", "cell": {"a": 10.14, "c": 7.748}, "sites": [["Na", "6c", 0.1482, 0.8518, 0], ["Na", "6c", 0.472, 0.528, 0.331], ["Mn", "2b", "1/3", "2/3", 0.708], ["Te", "2b", "1/3", "2/3", 0.0643], ["Te", "6c", 0.1839, 0.8161, 0.5998]]}}, "values": {"formation_energy_eV_per_atom": -1.019, "energy_above_hull_meV_per_atom": 6, "cohesive_energy_eV_per_atom": 2.86, "band_gap_eV": 2.27, "gap_is_direct": true, "least_direct_gap_eV": 2.27, "density_g_per_cm3": 3.54, "volume_Å3_per_atom": 29.99, "magnetic_order": "antiferromagnetic", "kind_of_order_is_decided_in_this_method": true, "net_moment_μB_per_formula_unit": 0.0, "formation_energy_with_spin_orbit_eV_per_atom": -1.012, "band_gap_with_spin_orbit_eV": 2.17, "dimensions_of_bonding": 3, "is_polar": true, "nearest_neighbours_Å": {"Mn–Te": 2.71, "Na–Te": 3.03}, "neighbours": {"Na1": "4 Te (2 at 3.03, 1 at 3.13 and 1 at 3.22 Å) [NaTe₄, with angles of 88, 107, 108 and 132°]", "Na2": "6 Te at 3.15 to 3.80 Å, 2 Mn at 3.47 and 3.77 Å and 6 Na (2 at 3.52, 2 at 3.81 and 2 at 3.92 Å) [NaTe₆ octahedron, uneven bonds, angles 74 to 98°]", "Mn": "4 Te (3 at 2.71 and 1 at 2.73 Å) and 3 Na at 3.47 Å [MnTe₄ tetrahedron]", "Te1": "1 Mn at 2.73 Å and 9 Na (3 at 3.15, 3 at 3.22 and 3 at 3.80 Å)", "Te2": "1 Mn at 2.71 Å and 7 Na at 3.03 to 3.51 Å"}, "lowest_mixture_of_other_formulas": [{"formula": "Na2Te", "space_group": "Fm-3m", "share_of_atoms": 0.545, "formation_energy_eV_per_atom": -1.104, "structure_is_from": "the Materials Project"}, {"formula": "Na2MnTe2", "space_group": "Ibam", "share_of_atoms": 0.455, "formation_energy_eV_per_atom": -0.93, "structure_is_by_analogy": true}], "energy_above_that_mixture_meV_per_atom": 6}, "measured": ["Measured at an unlisted temperature: a = 10.140 Å and c = 7.748 Å (Bronger and Balk-Hardtdegen, Zeitschrift für anorganische und allgemeine Chemie 574, 89, 1989; COD 1539889). The relaxed volume is 4.4% smaller. In the measured cell, the relaxed fractional coordinates put every atom within 0.04 Å of its measured place.", "Measured: volume 31.36 Å³/atom (diffraction)."], "notes_on_the_results": {"notes": ["Through its 4 Te, Na1 shares faces with 2 Na, edges with 2 Na and 1 Mn, and corners with 16 Na (Na–Te–Na 96 to 154°) and 2 Mn. Through its 6 Te, Na2 shares faces with 4 Na and 1 Mn, edges with 6 Na and 1 Mn, and corners with 16 Na (Na–Te–Na 126 to 154°) and 1 Mn. Through its 4 Te, Mn shares faces with 3 Na, edges with 6 Na, and corners with 9 Na.", "The relaxed crystal is itself among the listed phases, one from the Materials Project, and the Materials Project or the COD lists a sample in its space group.", "Its band edges weren't searched for again with spin–orbit coupling, so its gap with that may be too wide."]}, "run_times": {"relaxation_and_ground_state": ["r²SCAN+rVV10 single point, 2 runs (22 atoms, 3×3×3 k-mesh, spin-polarised): 27 s (light settings) and 46 s on 4 vCPUs (AMD EPYC).", "r²SCAN+rVV10 single point, 10 runs (spin-polarised): from 13 s (22 atoms, 48 k-points, light settings) to 3.8 min (44 atoms, 48 k-points) on 16 vCPUs (AMD EPYC), summing to 9.2 min.", "r²SCAN+rVV10 relaxation (22 atoms, 3×3×3 k-mesh, spin-polarised, 4 steps): 53 s on 16 vCPUs (Intel Xeon).", "r²SCAN+rVV10 single point with band energies, 3 runs (44 atoms, spin-polarised): from 37 s (8 k-points, bands at 8 k-points) to 3.9 min (48 k-points, bands at 49 k-points) on 16 vCPUs (AMD EPYC), summing to 6.0 min.", "r²SCAN+rVV10+SOC single point with band energies (44 atoms, 8 k-points, bands at 8 k-points): 29 min on 16 vCPUs (AMD EPYC).", "Together these used 12 vCPU-hours."]}}